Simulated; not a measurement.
{"formula": "YAuIn5", "space_group": "P4/mmm", "property": "orbital make-up of the electronic states", "method": {"name": "r²SCAN, with Löwdin's projections of the states", "program": "our DFT code", "known_error": "In our tests on 61 crystals, our DFT code and VASP agreed within 0.05 eV on a centre and 1 point on a share nine times in ten, but another choice of orbitals often changes a share by 10 to 60% of itself, and typically moves a centre by 0.1 eV, or by 0.3 for an early metal's d and 0.7 for a metal's p."}, "notes": ["Our DFT code projects the states on free atoms' orbitals, made orthogonal by Löwdin's method, and our own script averages over energy, so counts and shares are approximate.", "A shell's centre is the mean energy of the middle 80% of its filled states, over all its element's atoms, and its marks are the means around their 10% and 90% points. Its count includes its share of the bonds, so a formally empty shell has one too.", "Energies are from the Fermi level, and states are counted down to −12 eV, or −17 for Y 4d, In 5s and In 5p. A shell may have gaps between its marks, so its centre is a mean and needn't be a level. Weight in a distant band can pull a mark far out, and the centre too.", "Densities of states are of both spins, and are converged to about 5%, except beside narrow peaks and in dips. Those at the Fermi level are averaged over about 0.1 eV, so beside a steep edge they take in its tail.", "The rest of the states lies in shells that aren't named, such as most elements' outer s, or in no orbital, as between the atoms. Most metals' empty p shells aren't projected on, so their neighbours' counts and shares take in part of that weight.", "The d shell of Y is wide enough to take in part of the neighbours' states, so its weight in the filled states and at the Fermi level can be too high.", "These states are calculated without spin–orbit coupling, which would split Au 5d and In 5p."], "values": {"filled_shells": {"Y 4d": {"electrons_per_atom": 2.3, "centre_eV": -2.6, "lower_mark_eV": -6.4, "upper_mark_eV": -0.5}, "Au 5d": {"electrons_per_atom": 9.5, "centre_eV": -5.65, "lower_mark_eV": -6.6, "upper_mark_eV": -4.3}, "In 5s": {"electrons_per_atom": 1.2, "centre_eV": -5.75, "lower_mark_eV": -8.8, "upper_mark_eV": -1.6}, "In 5p": {"electrons_per_atom": 2.0, "centre_eV": -3.57, "lower_mark_eV": -7.7, "upper_mark_eV": -0.8}}, "states_at_the_fermi_level_per_eV_per_atom": 0.36, "mean_states_per_eV_per_atom_in_ranges_from_the_fermi_level": {"−1.5 to 0 eV": 0.35, "−0.3 to 0 eV": 0.36, "0 to 0.3 eV": 0.41, "0 to 1.5 eV": 0.45}, "shares_at_the_fermi_level_percent": {"In 5p": 48, "In 5s": 23, "Y 4d": 18, "Au 5d": 4, "the rest": 6}, "states_at_the_fermi_level_per_eV_per_atom_of_its_element": {"Y 4d": 0.46, "Au 5d": 0.11, "In 5s": 0.12, "In 5p": 0.25}}, "structure": {"cell": {"a": 4.762, "c": 7.535}, "sites": [["Y", "1a", 0, 0, 0], ["Au", "1b", 0, 0, 0.5], ["In", "1c", 0.5, 0.5, 0], ["In", "4i", 0, 0.5, 0.2911]], "relaxed_in": "r²SCAN", "starting_structure": "a calculated one from the Alexandria database"}, "ground_state": {"method": "r²SCAN", "program": "our DFT code", "energy_above_hull_meV_per_atom": 67, "magnetic_order": "none"}, "notes_on_the_results": {"notes": ["Within 1.5 eV of the Fermi level the density of states, per eV and atom and averaged over about 0.1 eV, is highest (0.62) at the upper end of that range. Within 1.5 eV of the Fermi level it is lowest (0.30) at −0.70 eV."]}, "run_times": {"this_property": ["Our DFT code, r²SCAN single point with density of states (7 atoms, 320 k-points, 1,764-point k-mesh for the density of states): 41 s on 4 vCPUs (Intel Xeon)."]}}